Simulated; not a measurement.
{"formula": "C10H8FNO4", "space_group": "P-1", "property": "band gap", "method": {"name": "HSE06, without phonons or spin–orbit coupling, but for the values that name the coupling", "program": "dft", "known_error": ""}, "notes": ["HSE06's band edges were sought on its k-mesh, at points where the ground state's bands lie at or near their edges, and where its own levels pointed to a narrower gap. So a place that symmetry doesn't fix is usually taken from those bands, and is only rough.", "Coordinates of k are in the reciprocal axes of the conventional cell."], "structure": {"cell": {"a": 6.666, "b": 8.086, "c": 9.092, "alpha": 84.48, "beta": 84.21, "gamma": 67.11}, "sites": [["C", "2i", 0.0268, 0.1868, 0.069], ["C", "2i", 0.0345, 0.5899, 0.1895], ["C", "2i", 0.0414, 0.0676, 0.199], ["C", "2i", 0.1721, 0.3248, 0.8647], ["C", "2i", 0.1765, 0.7265, 0.9916], ["C", "2i", 0.2056, 0.4633, 0.645], ["C", "2i", 0.1993, 0.0084, 0.296], ["C", "2i", 0.2082, 0.2142, 0.991], ["C", "2i", 0.2156, 0.6131, 0.119], ["C", "2i", 0.3788, 0.0692, 0.3111], ["H", "2i", 0.089, 0.9817, 0.7782], ["H", "2i", 0.2374, 0.5843, 0.6129], ["H", "2i", 0.2519, 0.3701, 0.5566], ["H", "2i", 0.3707, 0.147, 0.0282], ["H", "2i", 0.377, 0.5521, 0.1597], ["H", "2i", 0.3499, 0.1966, 0.2485], ["H", "2i", 0.3845, 0.0894, 0.427], ["H", "2i", 0.4609, 0.0286, 0.7247], ["O", "2i", 0.0274, 0.8262, 0.4183], ["O", "2i", 0.0242, 0.4877, 0.3136], ["O", "2i", 0.3189, 0.3733, 0.7742], ["O", "2i", 0.3374, 0.8044, 0.4898], ["N", "2i", 0.1851, 0.8722, 0.4076], ["F", "2i", 0.3491, 0.7554, 0.921]], "relaxed_in": "r²SCAN+rVV10", "starting_structure": "a measured one from the Crystallography Open Database"}, "values": {"band_gap_eV": 2.4, "gap_type": "indirect", "valence_top_at": "zone-boundary point k = (0.5, 0, 0.5)", "conduction_bottom_at": "zone-boundary point k = (0.5, 0, 0)", "least_direct_gap_eV": 2.48, "least_direct_gap_at": "near k = (0.5, 0, 0.25)", "band_gap_with_spin_orbit_eV": 2.4}, "ground_state": {"method": "r²SCAN+rVV10", "program": "dft", "energy_above_hull_meV_per_atom": 433, "band_gap_eV": 1.67, "magnetic_order": "none"}, "notes_on_the_results": {"notes": ["Spin–orbit coupling doesn't change the gap in r²SCAN on this structure, and so is taken not to change HSE06's.", "The remaining notes are on the crystal's structure and ground state.", "Its volume ends 8% smaller than in the measured structure from which it began. The calculation leaves out thermal and zero-point expansion."]}, "run_times": {"this_property": ["HSE06 single point with band energies (48 atoms, 24 k-points, bands at 5 k-points): 33 s on 32 vCPUs (Intel Xeon).", "r²SCAN single point, 2 runs (48 atoms): 11 s (24 k-points) and 17 s (90 k-points) on 16 vCPUs (Intel Xeon).", "r²SCAN single point with band energies, 2 runs (48 atoms, 24 k-points): 13 s (bands at 117 k-points) and 38 s (bands at 59 k-points) on 16 vCPUs.", "r²SCAN+SOC single point with band energies (48 atoms, 24 k-points, with a search for the band edges over many further k-points): 13 s on 16 vCPUs (AMD EPYC).", "Together these used 42 vCPU-minutes.", "Of these, the runs added for a study of the band edges with spin–orbit coupling (methods run: r²SCAN, r²SCAN+SOC) used 25 vCPU-minutes.", "A calculation may also rest on runs that weren't added for it."]}}